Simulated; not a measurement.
{"formula": "Ti4InSn", "space_group": "C2/m", "property": "optical response and colour of a metal", "method": {"name": "r²SCAN", "program": "dft", "known_error": "In our tests on 21 metals, its reflectance near 633 nm missed the measured one by 4 percentage points in the median, but by 19 to 28 in copper, TiN and AuAl₂, and in an earlier test by 38 in VN."}, "notes": ["The spectrum is that of independent particles, without local fields or spin–orbit coupling. The free electrons' damping isn't calculated, but taken as 0.1 eV. The transitions between bands are smeared by 0.1 eV, and their lifetimes, which would smooth peaks and dips, are left out.", "A reflectance is a flat surface's at normal incidence, and the colour is that of its mirror reflection in daylight. They and ε are means over polarisations. The film is free-standing and has that mean ε, and the sunlight is AM1.5G. The sphere is far smaller than the wavelength, and a value for a range is a mean over photon energy.", "The lowest plasmon is taken as the first energy at which ε₁ rises through zero with an ε₂ under 2, or under 5 if that zero is sharp. The strongest peak of energy loss can lie far higher. Over 8 eV ε₁ often grazes zero, so the plasmon can be many eV wide, and another zero could have counted. Its energy hasn't been tested against measurement."], "structure": {"cell": {"a": 10.105, "b": 3.151, "c": 7.407, "beta": 111.51}, "sites": [["Ti", "4i", 0.3279, 0, 0.6634], ["Ti", "4i", 0.3286, 0, 0.1649], ["In", "2a", 0, 0, 0], ["Sn", "2c", 0, 0, 0.5]], "relaxed_in": "r²SCAN", "starting_structure": "a calculated one from the Alexandria database"}, "values": {"unscreened_plasma_energy_of_free_electrons_eV": 3.36, "least_unscreened_plasma_energy_over_polarisations_eV": 1.88, "polarisation_of_plasmon_and_onset": "in the direction in which the crystal conducts best", "lowest_plasmon_eV": 15.73, "interband_onset_eV": null, "reflectance_percent": {"450 nm": 50, "550 nm": 53, "633 nm": 53, "650 nm": 53}, "permittivity_at_633_nm": {"ε1": 4.3, "ε2": 23}, "interband_ε2": {"0.5 eV": 31, "0.75 eV": 28, "1 eV": 30, "1.25 eV": 30, "1.5 eV": 25, "2 eV": 22, "3 eV": 17, "5 eV": 10}, "colour_CIELAB": {"L*": 78, "a*": -1, "b*": 2, "C*": 2}, "sunlight_absorbed_by_an_opaque_piece_percent": 45, "daylight_through_a_10_nm_film_percent": 22, "width_of_hyperbolic_range_eV": 0.0, "absorption_of_a_small_sphere_in_water_um2_per_um3": {"400 to 700 nm": 13, "700 to 1350 nm": 4.6}, "mean_interband_ε2_from_800_to_2500_nm": 29}, "ground_state": {"method": "r²SCAN", "program": "dft", "energy_above_hull_meV_per_atom": 41, "magnetic_order": "none"}, "notes_on_the_results": {"notes": ["The free electrons' plasma energy is 3.36 eV (4.8 along b, 2.6 along c and 1.9 perpendicular to the bc plane). The plasmon is given for light polarised in the direction in which the crystal conducts best. That polarisation's ε₁ first rises through zero at 0.79 eV, but with an ε₂ of 25 that is too damped to count as a plasmon. The lowest zero that is sharp, or has little loss, is the plasmon at 15.73 eV.", "For light polarised in the direction in which the crystal conducts best, the ε₂ of the transitions between bands is already over 1 at 0.3 eV, the lowest energy that is looked at, so no onset is given. A clear window, in which it stays under 1 just above the plasmon, is looked for only where the plasmon lies under 5 eV.", "At 633 nm, by axis, ε is −0.71 + 25i along b, 6.4 + 18i along a and 7.2 + 24i perpendicular to the ab plane. Depending on the polarisation, the reflectance runs from 46 to 58%, a contrast of 11 points by the unrounded values.", "The absorption of a small sphere of it in water has no strong, clear peak between 0.5 and 5 eV, but rises to 48 μm² per μm³ by 5 eV. The sphere's plasmon needs ε₁ near −3.5 and a small ε₂.", "From 1.80 eV to 3.16 eV, ε₁ is negative for one polarisation and positive for another, and that is the widest of several such stretches. But to count as hyperbolic it has to be larger in size than ε₂ in both, and no such range is 0.05 eV wide. Within that stretch it comes nearest at 2.40 eV, where ε is −5.4 + 18i along b and 6.8 + 17i nearly perpendicular to the bc plane."]}, "run_times": {"this_property": ["r²SCAN single point with independent-particle optics (6 atoms, 600 k-points, 92 bands, k·p interpolation between the k-points): 1.8 min on 4 vCPUs (AMD EPYC)."]}}